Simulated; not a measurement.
{"step": "H2* → 2 H*", "covered_by": "O*, 12 in the cell, or 10.7 a nm²", "face": "Mo(110)", "about": "Part of a network of reactions for the thermal atomic layer deposition of Mo on itself. The slab was cut from the crystal at rev-vdW-DF2's lattice (a = 3.149 Å), and is 6.7 Å thick, with its lowest 50% of atoms held. In rev-vdW-DF2's tests of this slab with Cl, CO and an adatom, a finer k-mesh than the energies' moved an energy of adsorption by up to 0.03 eV (1.5%), a wider cell (where the site was the same) by 0.02 eV (0.8%), and more held layers by 0.02 eV (0.9%), where the percentages are of those energies' mean size. ", "method": "Plane-wave PAW DFT in our DFT code. rev-vdW-DF2 made the structures and vibrations, from starts that learned potentials proposed, and r²SCAN+rVV10, optB88-vdW and RPBE are single points on those structures. optB88-vdW is close kin to rev-vdW-DF2, so their agreement shows little. RPBE has no dispersion, so it binds large fragments too weakly, to the slab and to each other. A star marks what is adsorbed. Energies are electronic, with no zero-point energy unless they say so. PET-MAD ran with D3 dispersion. The slab is Mo64, with its lowest 32 atoms held, in a cell of 1.12 nm² by 22.5 Å, with a dipole correction. Its k-mesh is 2×2 shifted for structures and 3×3 for energies, which are extrapolated from a Gaussian smearing of 0.2 eV. Each energy had a search for lower electronic states. rev-vdW-DF2's also tested for a magnet, and the other methods have spin only where it found one. In a bond or a structure the slab's atoms are marked (s) and the layer's (l), and z is from the slab's highest atom under the layer alone. Atoms count as bonded within 1.22 times the sum of their covalent radii plus 0.1 Å, and hollows of different stacking aren't told apart. Wavenumbers are with the slab held still, so by the reduced mass the stretch of a bond to one of its atoms is too low, by up to about half where that atom is much the lighter. The layer is held still too, so the stretch of a heavy atom's bond to one of its light atoms can be several times too low. The layer's copies are spectators, and whatever the equation names is added to them. Every structure has that same count, which stay whole on the slab but are arranged anew, and its energy is taken against the layer alone, as its own search arranged it, which needn't be the lowest way. What is added can squeeze the spectators into the rest of a small cell, which can cost more than on a wide face at this coverage. Only a metal atom that is added, bare or in a complex, may bond to spectators, and not if one of its ligands is their like. Any other bond to one counts as another species, and so as another step. Whether such a layer would form, or last at a process's temperature, isn't tested here. Each reactant and product is at its lowest found, in a cell of its own with the whole layer. But H2* was sought by landing the free molecule, so a lower form may lie behind a barrier. A path may pass through such a form, and the values still count from the given one.", "the_layer_alone_in_rev-vdW-DF2": {"copies_by_their_bonds": {"O to 3 Mo": 11, "O to 4 Mo": 1}}, "search": "The learned potential PET-MAD began 18 scans and 40 guesses with the bonds half made, tried tops in 64 further arrangements of the spectators, and refined the lowest. DFT tried 3 of its lowest paths, and a lower one may exist. Moves between sites, of the spectators too, are taken to be faster than the step.", "known_errors": ["Against 15 barriers of small molecules on Ru, Rh, Ir and NiAl, derived from measurements (three are those of functionals that match molecular beams, one of them RPBE), the mean absolute error was 0.41 eV (46% of the mean size) in rev-vdW-DF2, 0.50 (55%) in r²SCAN+rVV10, 0.35 (39%) in optB88-vdW and 0.16 (18%) in RPBE. On average rev-vdW-DF2 put the 7 from the gas 0.56 eV (77%) too low, the 5 splittings on the surface 0.29 eV (31%) too low and the 3 recombinations 0.28 eV (22%) too high. In rev-vdW-DF2, 29 differences between them of over 0.2 eV (0.87 on average) were 58% off, and 86% had the right sign. So rev-vdW-DF2 missed our pass mark (0.2 eV and 25%, with differences under 50% off and 85% right in sign). RPBE met it. Trends between faces are barely tested. No measured case had a halogen, a precursor or a large ligand, or was on Mo or a silicide.", "That check is of clean faces. Among spectators only two values were checked, water's binding among O on Ru and CO's barrier to burning among O on Rh (with 0.44 of a layer, against the measured 0.5), and the mean absolute error was 0.18 eV (20% of the mean size) in rev-vdW-DF2, 0.33 (37%) in r²SCAN+rVV10, 0.18 (21%) in optB88-vdW and 0.27 (30%) in RPBE. These are too few for a pass.", "A lower arrangement may exist. A fragment that is no step's reactant has seldom had such a start.", "Of 161 random states and tops on covered faces, a search twice as long from another seed found one lower by over 0.1 eV for 29 (18%), by 1.12 eV at most, and only a higher one for 25. It found one for 1 of the 2 that had none.", "In 14 random cases with no spin in the narrower cells, VASP's r²SCAN+rVV10 gave the saddles' heights over their two ends within 0.008 eV of this program's on average (1.0% of their mean size), and 0.04 eV at worst."], "outcome": "The top is a saddle that was converged on DFT's forces, with a negative curvature along its mode. DFT relaxations from its two sides gave the structures before and after it. Those could stop at 0.05 eV/Å, so either may be a shelf and no true minimum.", "top_above_the_reactants_eV": {"covered": {"rev-vdW-DF2": 0.18, "r²SCAN+rVV10": 0.14, "optB88-vdW": 0.19, "RPBE": 0.18, "range": "0.05 eV, 29% of their mean size (0.05 eV without RPBE)"}, "clean": {"rev-vdW-DF2": 0.07, "r²SCAN+rVV10": 0.05, "optB88-vdW": 0.09, "RPBE": 0.07}}, "top_above_the_free_molecule_eV": {"covered": {"rev-vdW-DF2": -0.08, "r²SCAN+rVV10": -0.22, "optB88-vdW": 0.0, "RPBE": 0.19, "range": "0.41 eV, 335% of their mean size (0.22 eV without RPBE)", "signs": "differ, but only by RPBE's"}, "clean": {"rev-vdW-DF2": -0.33, "r²SCAN+rVV10": -0.45, "optB88-vdW": -0.27, "RPBE": -0.14}}, "top_above_the_products_eV": {"covered": {"rev-vdW-DF2": 0.88, "r²SCAN+rVV10": 0.91, "optB88-vdW": 0.86, "RPBE": 0.81, "range": "0.10 eV, 12% of their mean size (0.05 eV without RPBE)"}, "clean": {"rev-vdW-DF2": 1.08, "r²SCAN+rVV10": 1.18, "optB88-vdW": 1.08, "RPBE": 1.02}}, "reaction_energy_eV": {"covered": {"rev-vdW-DF2": -0.7, "r²SCAN+rVV10": -0.77, "optB88-vdW": -0.66, "RPBE": -0.63, "range": "0.14 eV, 20% of their mean size (0.11 eV without RPBE)", "signs": "agree"}, "clean": {"rev-vdW-DF2": -1.01, "r²SCAN+rVV10": -1.13, "optB88-vdW": -0.99, "RPBE": -0.95}}, "rise_of_the_top_from_the_clean_face_eV": {"rev-vdW-DF2": 0.25, "r²SCAN+rVV10": 0.23, "optB88-vdW": 0.27, "RPBE": 0.33, "range": "0.10 eV, 37% of their mean size (0.04 eV without RPBE)", "signs": "agree"}, "entrance": "PET-MAD pressed the molecule through the layer onto the slab and lifted it off in several ways, and DFT relaxed only the highest point of the lowest one or two, with the height of its centre held and springs that keep its bonds from stretching far, which can raise it. A point whose layer then moved by over 0.8 Å is passed over, so the easiest way in may be lower. It lay 3.1 Å from the slab, and at -0.06 eV against the free molecule in rev-vdW-DF2. So no clear barrier over the gas was seen, but the potential may hide one further in. The layer moved by up to 0.5 Å in that relaxation, so a point further in may lie higher.", "rates": {"about": "By transition-state theory, at kT/h over the highest in free energy of the top and the two sides, with no tunnelling, diffusion or count of equivalent paths. Where two fragments meet, a constant is per site, and is to be multiplied by both coverages. The adsorbate's atoms vibrate harmonically on a rigid slab, with imaginary modes and those under 50 cm⁻¹ raised to that, which understates the entropy of what is loosely bound. They leave out the layer's own vibrations and the entropy of its arrangements.", "°C": [200, 300, 400], "forward": {"rev-vdW-DF2_zero_point_change_to_the_top_eV": -0.08, "rev-vdW-DF2_prefactor_over_the_top_at_300_°C_per_s": "5.4e+12", "log10_rate_constant_per_s": {"rev-vdW-DF2": [11.7, 11.9, 12.0], "r²SCAN+rVV10": [12.1, 12.2, 12.3], "optB88-vdW": [11.6, 11.8, 11.9], "RPBE": [11.7, 11.9, 12.0], "range": [0.5, 0.4, 0.4], "range_without_RPBE": [0.5, 0.4, 0.4]}}, "backward": {"rev-vdW-DF2_zero_point_change_to_the_top_eV": -0.05, "rev-vdW-DF2_prefactor_over_the_top_at_300_°C_per_s": "1.3e+13", "log10_rate_constant_per_s": {"rev-vdW-DF2": [4.3, 5.9, 7.0], "r²SCAN+rVV10": [3.9, 5.6, 6.8], "optB88-vdW": [4.5, 6.1, 7.2], "RPBE": [5.0, 6.4, 7.5], "range": [1.1, 0.8, 0.7], "range_without_RPBE": [0.6, 0.5, 0.4]}}, "from_the_gas": {"about": "Of an ideal gas that is trapped at every collision, and then either leaves or takes this step, on 15 sites a nm². It assumes a free way to where the path begins, which may be a ready hole in the layer, so the real chance may be orders of magnitude lower.", "collisions_per_site_and_s_at_10_Pa": [57000.0, 52000.0, 48000.0], "log10_chance_per_collision_if_the_way_in_is_free": {"rev-vdW-DF2": [-1.1, -1.2, -1.2], "r²SCAN+rVV10": [-0.1, -0.3, -0.4], "optB88-vdW": [-1.9, -1.9, -1.8], "RPBE": [-3.9, -3.5, -3.2], "range": [3.8, 3.2, 2.8], "range_without_RPBE": [1.8, 1.6, 1.4]}}}, "in_rev-vdW-DF2": {"apart": {"H2*": "H to 1 Mo (×2)", "H*": "H to 2 Mo"}, "along_the_path": {"before": {"eV_against_the_top_on_the_structures_mesh": -0.07, "parting_H1–H2_Å": 0.85, "bonded": "H to 1 Mo (×2)"}, "top": {"eV_against_the_top_on_the_structures_mesh": 0.0, "parting_H1–H2_Å": 1.12, "bonded": "H to 1 Mo (×2)"}, "after": {"eV_against_the_top_on_the_structures_mesh": -0.21, "parting_H1–H2_Å": 1.95, "bonded": "H to 2 Mo (×2)"}}, "at_the_top": {"bonds_to_the_slab_Å": {"H1–Mo(s)": [1.81], "H2–Mo(s)": [1.81]}, "bader_charge_e": -0.29, "bader_charges_e": {"H1": -0.15, "H2": -0.14}, "work_function_eV": {"the_layer_alone": 5.94, "with_it": 5.9}, "wavenumbers_cm-1": "803i 418 611 641 1564 1651", "to_the_nearest_spectators_Å": ["H1–O(l) 2.69", "H2–O(l) 2.73", "H1–O(l) 2.83"], "structure_Å": "H1 0.00 0.00 1.37; H2 0.64 0.91 1.37; Mo(s) -0.39 0.95 -0.12; O(l) -1.83 1.94 1.03; O(l) 2.65 2.74 1.05; O(l) -0.96 -2.63 1.00"}}, "doubts": ["Some of these results are doubtful; see the notes after them."], "notes_on_the_results": {"doubts": ["On PET-MAD 17 of 40 starts of H2* on the clean face broke up, so it may split as it lands. Its state is only the lowest that stayed whole."]}, "run_times": ["a search for a fragment's layers with the learned potential PET-MAD (89 atoms): 1,288 s on 16 vCPUs (AMD EPYC).", "anneals by molecular dynamics, and relaxations with a learned potential, and not DFT (76 atoms): 125 s on one shared H100.", "relaxations with a learned potential, and not DFT (76 atoms): 2 s on one shared H100.", "rev-vdW-DF2 relaxation of a slab in our DFT code, 5 runs (76 atoms): 40 to 62 s each on 16 vCPUs (AMD EPYC).", "rev-vdW-DF2 single point on a slab in our DFT code, with a search for lower electronic states, 3 runs (76 to 78 atoms): 17 to 282 s each on 16 vCPUs (AMD EPYC).", "a search for a fragment's poses with the learned potential PET-MAD (66 atoms): 113 s on 16 vCPUs (AMD EPYC).", "a search for a step's saddles with the learned potential PET-MAD, 2 runs (66 to 78 atoms): 154 to 642 s each on 16 vCPUs (AMD EPYC).", "a search for a fragment's poses among spectators with the learned potential PET-MAD (78 atoms): 198 s on 16 vCPUs (AMD EPYC).", "rev-vdW-DF2 search for a saddle and its ends in our DFT code, with the learned potential PET-MAD choosing the steps (78 atoms): 726 s on 16 vCPUs (AMD EPYC).", "r²SCAN+rVV10 single point on a slab in our DFT code, with a search for lower electronic states, 2 runs (76 to 78 atoms): 117 to 151 s each on 16 vCPUs (AMD EPYC).", "optB88-vdW single point on a slab in our DFT code, with a search for lower electronic states, 2 runs (76 to 78 atoms): 35 to 46 s each on 16 vCPUs (AMD EPYC).", "RPBE single point on a slab in our DFT code, with a search for lower electronic states, 2 runs (76 to 78 atoms): 31 s each on 16 vCPUs (AMD EPYC).", "rev-vdW-DF2 force constants of an adsorbate by finite differences in our DFT code (78 atoms): 144 s on 16 vCPUs (AMD EPYC)."]}